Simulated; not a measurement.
{"formula": "CoCrN2", "space_group": "R3m", "property": "band gap", "method": {"name": "HSE06, without phonons or spin–orbit coupling", "program": "dft", "known_error": "In our tests HSE06 left no gap in two magnets that are measured to have one of about 1 eV or more."}, "notes": ["The calculation keeps the crystal's symmetry, so it could miss a gap that needs orbitals or charges to order, or atoms to pair.", "The remaining notes are on the crystal's structure and ground state.", "r²SCAN can give a metal moments that are too large, or that the real one lacks, and can choose the wrong order.", "r²SCAN puts the magnetic metals Cr, Fe and Co too low in energy beside many of their compounds, so this crystal's energy above the hull may be too high."], "structure": {"cell": {"a": 3.104, "c": 14.787}, "sites": [["Co", "3a", 0, 0, 0], ["Cr", "3a", 0, 0, 0.4937], ["N", "3a", 0, 0, 0.3704], ["N", "3a", 0, 0, 0.8686]], "relaxed_in": "r²SCAN", "starting_structure": "a calculated one from the Alexandria database"}, "values": {"band_gap_eV": 0.0}, "ground_state": {"method": "r²SCAN", "program": "dft", "energy_above_hull_meV_per_atom": 125, "band_gap_eV": 0.0, "magnetic_order": "ferrimagnetic"}, "notes_on_the_results": {"notes": ["Neither spin has a gap at the Fermi level in HSE06.", "The remaining notes are on the crystal's structure and ground state.", "Another structure of this formula, one from our own calculations in space group P-4m2, lies 39 meV per atom below the crystal."]}, "run_times": {"this_property": ["HSE06 single point with band energies, 2 runs (4 atoms, 432 k-points, bands at 4 k-points, spin-polarised): 33 s each on 16 vCPUs (AMD EPYC).", "PBEsol+U single point, 4 runs (4 atoms, 64 k-points, spin-polarised): 4 to 6 s each on 4 vCPUs (AMD EPYC), summing to 20 s.", "PBEsol+U search for the lowest filling of the orbitals (4 atoms, 64 k-points, spin-polarised, light settings): 5 s on 4 vCPUs (AMD EPYC).", "Together these used 19 vCPU-minutes."]}}